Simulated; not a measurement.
{"formula": "V3O(PO4)3", "space_group": "P2_1/m", "property": "Bader charges", "method": {"name": "r²SCAN+U (U = 1 eV on V), with Bader's analysis of the density", "program": "our DFT code", "known_error": "In our tests on over 100 crystals, our DFT code's and VASP's mean charges of an element differed by 0.01 e in the median, and by about 0.3 e at most, in perchlorates, where our DFT code's match a calculation with all the electrons."}, "notes": ["Sites are numbered by element in the order of the structure's list, and are given only where an element's atoms differ by 0.05 e or more.", "A Bader charge is not an oxidation state: in a salt it's usually smaller, and in an alloy it also counts how the atoms share the space.", "Our own script averages the atoms' charges, and gives any maximum of the density on a bond between two like atoms of a non-metal or metalloid to those atoms.", "The remaining notes are on the crystal's structure and ground state.", "In our tests on oxides, the gap in r²SCAN with a U missed measured ones by 0.5 eV on average, and was about as often too wide as too narrow.", "r²SCAN+U can choose the wrong magnetic order, or give one to a crystal that really has none."], "caution": "The crystal's structure or ground state is in some doubt; see the notes after the results.", "values": {"mean_charges_e": {"V": 2.2, "P": 3.89, "O": -1.41}, "charges_of_unlike_sites_e": {"V1": 2.04, "V2": 2.29, "V3": 2.27, "O1": -1.49, "O2": -1.39, "O3": -1.41, "O4": -1.33, "O5": -1.46, "O6": -1.13, "O7": -1.34, "O8": -1.47, "O9": -1.44, "O10": -1.46}, "mean_basin_volumes_Å3": {"V": 7.7, "P": 2.8, "O": 15.5}}, "structure": {"cell": {"a": 7.542, "b": 6.31, "c": 10.158, "beta": 98.84}, "sites": [["V", "2a", 0, 0, 0], ["V", "2e", 0.2112, 0.25, 0.5529], ["V", "2e", 0.6419, 0.25, 0.8143], ["P", "2e", 0.267, 0.25, 0.2282], ["P", "2e", 0.2979, 0.25, 0.8727], ["P", "2e", 0.7872, 0.25, 0.5236], ["O", "2e", 0.0881, 0.25, 0.1302], ["O", "2e", 0.2202, 0.25, 0.3739], ["O", "2e", 0.3414, 0.25, 0.7267], ["O", "2e", 0.496, 0.25, 0.9454], ["O", "2e", 0.6696, 0.25, 0.6314], ["O", "2e", 0.864, 0.25, 0.9083], ["O", "2e", 0.9896, 0.25, 0.5926], ["O", "4f", 0.1976, 0.0507, 0.9], ["O", "4f", 0.2459, 0.552, 0.5614], ["O", "4f", 0.3733, 0.0536, 0.2069]], "relaxed_in": "r²SCAN+U (U = 1 eV on V)", "starting_structure": "a calculated one from the Materials Project"}, "ground_state": {"method": "r²SCAN+U", "program": "our DFT code", "energy_above_hull_meV_per_atom": 48, "magnetic_order": "ferromagnetic", "kind_of_order_is_decided_in_this_method": false}, "notes_on_the_results": {"notes": ["The basins leave out 2% of the cell, where the density is under 0.001 electrons per bohr³.", "The remaining notes are on the crystal's structure and ground state.", "The magnetic order is undecided, since the lowest states are too close to rank with confidence."]}, "run_times": {"this_property": ["Our DFT code, r²SCAN+U single point with Bader charges (38 atoms, 96 k-points, spin-polarised): 1.8 min on 16 vCPUs (AMD EPYC)."]}}